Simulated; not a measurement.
{"formula": "C17H16N2O3", "space_group": "P-1", "property": "band gap", "method": {"name": "HSE06, without phonons or spin–orbit coupling, but for the values that name the coupling", "program": "dft", "known_error": ""}, "notes": ["Coordinates of k are in the reciprocal axes of the conventional cell."], "values": {"band_gap_eV": 1.99, "gap_type": "direct", "valence_top_at": "zone-boundary point k = (0.5, −0.5, 0)", "conduction_bottom_at": "zone-boundary point k = (0.5, −0.5, 0)", "least_direct_gap_eV": 1.99, "band_gap_with_spin_orbit_eV": 1.99}, "structure": {"cell": {"a": 8.887, "b": 9.08, "c": 9.35, "alpha": 102.93, "beta": 101.54, "gamma": 108}, "sites": [["C", "2i", 0.0292, 0.3478, 0.321], ["C", "2i", 0.0244, 0.8226, 0.7343], ["C", "2i", 0.0458, 0.9367, 0.1946], ["C", "2i", 0.0834, 0.576, 0.6945], ["C", "2i", 0.129, 0.1707, 0.8121], ["C", "2i", 0.171, 0.87, 0.2571], ["C", "2i", 0.1934, 0.914, 0.8084], ["C", "2i", 0.1932, 0.3359, 0.9374], ["C", "2i", 0.2251, 0.8932, 0.4145], ["C", "2i", 0.2318, 0.7808, 0.1574], ["C", "2i", 0.2517, 0.6666, 0.7638], ["C", "2i", 0.2532, 0.0949, 0.8659], ["C", "2i", 0.3047, 0.8347, 0.8205], ["C", "2i", 0.3203, 0.3203, 0.0657], ["C", "2i", 0.3395, 0.8308, 0.4717], ["C", "2i", 0.3468, 0.7182, 0.2128], ["C", "2i", 0.3998, 0.745, 0.3699], ["H", "2i", 0.0397, 0.4446, 0.6485], ["H", "2i", 0.0471, 0.9346, 0.0767], ["H", "2i", 0.0936, 0.3603, 0.9778], ["H", "2i", 0.1591, 0.4181, 0.3807], ["H", "2i", 0.129, 0.1834, 0.6985], ["H", "2i", 0.1778, 0.9618, 0.4926], ["H", "2i", 0.2066, 0.1745, 0.32], ["H", "2i", 0.1911, 0.763, 0.0355], ["H", "2i", 0.3073, 0.3602, 0.1799], ["H", "2i", 0.2501, 0.435, 0.8947], ["H", "2i", 0.3403, 0.6073, 0.7677], ["H", "2i", 0.3654, 0.1474, 0.8328], ["H", "2i", 0.3837, 0.8489, 0.593], ["H", "2i", 0.3956, 0.6504, 0.1364], ["H", "2i", 0.4358, 0.9063, 0.8731], ["H", "2i", 0.4469, 0.3896, 0.0679], ["O", "2i", 0.2944, 0.1516, 0.0304], ["O", "2i", 0.3978, 0.3599, 0.6538], ["O", "2i", 0.4475, 0.3107, 0.4338], ["N", "2i", 0.086, 0.1011, 0.2906], ["N", "2i", 0.4739, 0.3132, 0.569]], "relaxed_in": "r²SCAN+rVV10", "starting_structure": "a measured one from the Crystallography Open Database"}, "ground_state": {"method": "r²SCAN+rVV10", "program": "dft", "energy_above_hull_meV_per_atom": 272, "band_gap_eV": 1.17, "magnetic_order": "none"}, "notes_on_the_results": {"notes": ["The conduction bands are as low at the zone-boundary point k = (0.5, −0.5, 0.5), to within 0.01 eV.", "Spin–orbit coupling doesn't change the gap in r²SCAN on this structure, and so is taken not to change HSE06's.", "The remaining notes are on the crystal's structure and ground state.", "Its volume ends 8% smaller than in the measured structure from which it began. The calculation leaves out thermal and zero-point expansion."]}, "run_times": {"this_property": ["HSE06 single point with band energies (76 atoms, 18 k-points, bands at 6 k-points): 22 s on 32 vCPUs (AMD EPYC).", "r²SCAN single point, 2 runs (76 atoms): 14 s (18 k-points) and 37 s (64 k-points) on 16 vCPUs (Intel Xeon).", "r²SCAN single point with band energies, 2 runs (76 atoms, 18 k-points): 26 s (bands at 30 k-points) and 36 s (bands at 76 k-points) on 16 vCPUs (Intel Xeon).", "r²SCAN+SOC single point with band energies (76 atoms, 18 k-points, with a search for the band edges over many further k-points): 53 s on 16 vCPUs (Intel Xeon).", "Together these used 56 vCPU-minutes.", "Of these, the runs added for a study of the band edges with spin–orbit coupling (methods run: r²SCAN, r²SCAN+SOC) used 44 vCPU-minutes.", "A calculation may also rest on runs that weren't added for it."]}}